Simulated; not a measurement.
{"formula": "Ba2HfSnO6", "space_group": "Fm-3m", "property": "orbital make-up of the electronic states", "method": {"name": "r²SCAN, with Löwdin's projections of the states", "program": "our DFT code", "known_error": "In our tests on 61 crystals, our DFT code and VASP agreed within 0.05 eV on a centre and 1 point on a share nine times in ten, but another choice of orbitals often changes a share by 10 to 60% of itself, and typically moves a centre by 0.1 eV, or by 0.3 for an early metal's d and 0.7 for a metal's p."}, "notes": ["Our DFT code projects the states on free atoms' orbitals, made orthogonal by Löwdin's method, and our own script averages over energy, so counts and shares are approximate.", "A shell's centre is the mean energy of the middle 80% of its filled states, over all its element's atoms, and its marks are the means around their 10% and 90% points. Its count includes its share of the bonds, so a formally empty shell has one too.", "What a shell has below the lowest energy that is counted, as in the 2s bands of N, O and F, is left out, so its count can be short.", "Energies are from the valence-band top, and states are counted down to −12 eV, or −17 for Ba 5p and Sn 5s. A shell may have gaps between its marks, so its centre is a mean and needn't be a level. Weight in a distant band can pull a mark far out, and the centre too.", "The shares of the highest filled and the lowest empty state are means over any states that are degenerate with them. Those within 0.3 eV can differ, since a flatter band nearby can outweigh that state.", "The rest of the states lies in shells that aren't named, such as most elements' outer s, or in no orbital, as between the atoms. At the lowest empty state it is so large that the named shells are a poor description. Most metals' empty p shells aren't projected on, so their neighbours' counts and shares take in part of that weight.", "The empty d shell of Ba is projected on for the shares, and not for the counts.", "The d shell of Ba is wide enough to take in part of the neighbours' states, so its weight in the filled states can be too high.", "These states are calculated without spin–orbit coupling, which would split Ba 5p, Hf 5d and Sn 5p.", "The remaining notes are on the crystal's structure and ground state.", "The gap in r²SCAN is typically 20 to 30% too narrow, by our tests."], "values": {"filled_shells": {"Ba 5p": {"electrons_per_atom": 5.9, "centre_eV": -10.39, "lower_mark_eV": -10.6, "upper_mark_eV": -9.3}, "Hf 5d": {"electrons_per_atom": 1.9, "centre_eV": -2.72, "lower_mark_eV": -5.8, "upper_mark_eV": -1.7}, "Sn 5s": {"electrons_per_atom": 0.6, "centre_eV": -6.25, "lower_mark_eV": -6.5, "upper_mark_eV": -5.6}, "Sn 5p": {"electrons_per_atom": 0.9, "centre_eV": -3.71, "lower_mark_eV": -5.4, "upper_mark_eV": -2.2}, "O 2p": {"electrons_per_atom": 5.1, "centre_eV": -1.7, "lower_mark_eV": -4.2, "upper_mark_eV": -0.4}}, "shares_within_0.3_eV_of_the_valence_band_top_percent": {"O 2p": 97, "Ba 5d": 2, "the rest": 1}, "shares_within_0.3_eV_of_the_conduction_band_bottom_percent": {"Sn 5s": 38, "O 2p": 16, "Hf 5d": 14, "the rest": 31}, "shares_of_the_highest_filled_state_percent": {"O 2p": 99, "the rest": 1}, "shares_of_the_lowest_empty_state_percent": {"Sn 5s": 31, "O 2p": 14, "the rest": 55}}, "structure": {"cell": {"a": 8.304}, "sites": [["Ba", "8c", 0.25, 0.25, 0.25], ["Hf", "4a", 0, 0, 0], ["Sn", "4b", 0.5, 0.5, 0.5], ["O", "24e", 0.2505, 0, 0]], "relaxed_in": "r²SCAN", "starting_structure": "a calculated one from the Alexandria database"}, "ground_state": {"method": "r²SCAN", "program": "our DFT code", "energy_above_hull_meV_per_atom": 0, "magnetic_order": "none"}, "notes_on_the_results": {"notes": ["The highest energy at which Ba 5p holds most of the states is −10.15 eV, and the next band begins 0.20 eV above that."]}, "run_times": {"this_property": ["Our DFT code, r²SCAN single point with density of states, 2 runs (10 atoms, 6×6×6 k-mesh, 12×12×12 k-mesh for the density of states): 7 s each on 16 vCPUs (AMD EPYC).", "Of these, the runs added for the analysis of the shells (methods run: r²SCAN) used 1.9 vCPU-minutes.", "Of these, the runs added for the analysis of the band edges (methods run: r²SCAN) used 1.9 vCPU-minutes.", "A calculation may also rest on runs that weren't added for it."]}}